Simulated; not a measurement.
{"formula": "CuMgMn4O8", "space_group": "P1", "property": "orbital make-up of the electronic states", "method": {"name": "r²SCAN+U (U = 3 eV on Cu and 1.7 eV on Mn), with Löwdin's projections of the states", "program": "our DFT code", "known_error": "In our tests on eleven compounds of Cr to Ni, VASP's U, which acts on other orbitals than our DFT code's, gave the d states 1 to 9 points more of the valence edge, in one made the lowest empty state another band's, and moved the d states' centre up by up to 0.4 eV and the anion's p down by up to 0.6 in the five where those were compared, while another choice of orbitals often changes a share by 10 to 60% of itself."}, "notes": ["Our DFT code projects the states on free atoms' orbitals, made orthogonal by Löwdin's method, and our own script averages over energy, so counts and shares are approximate.", "A shell's centre is the mean energy of the middle 80% of its filled states, over all its element's atoms, and its marks are the means around their 10% and 90% points. Its count includes its share of the bonds, so a formally empty shell has one too.", "What a shell has below the lowest energy that is counted, as in the 2s bands of N, O and F, is left out, so its count can be short.", "Energies are from the valence-band top, and states are counted down to −12 eV. A shell may have gaps between its marks, so its centre is a mean and needn't be a level. Weight in a distant band can pull a mark far out, and the centre too.", "The U lowers the filled states of the shell that it acts on and raises the empty ones, so these figures depend on its size.", "The shares of the highest filled and the lowest empty state are means over any states that are degenerate with them. Those within 0.3 eV can differ, since a flatter band nearby can outweigh that state.", "The rest of the states lies in shells that aren't named, such as most elements' outer s, or in no orbital, as between the atoms. Most metals' empty p shells aren't projected on, so their neighbours' counts and shares take in part of that weight.", "The remaining notes are on the crystal's structure and ground state.", "In our tests on ten oxides and oxychlorides of divalent Cu, the gap in r²SCAN with a U missed measured ones by 0.4 eV on average, and was from 1.0 too narrow to 0.4 too wide.", "r²SCAN+U can choose the wrong magnetic order, or give one to a crystal that really has none.", "Where Cu is beyond divalent, the gap and the moments can be false: r²SCAN with a U gave both to LaCuO₃, whose films are paramagnetic metals (Wang et al., arXiv:2504.07369, 2025).", "With a U, an order of the d orbitals can distort a crystal far more than it really does."], "caution": "The crystal's structure or ground state is in some doubt; see the notes after the results.", "structure": {"cell": {"a": 5.767, "b": 5.779, "c": 6.064, "alpha": 118.22, "beta": 117.2, "gamma": 90.92}, "sites": [["Cu", "1a", 0, 0, 0], ["Mg", "1a", 0.6079, 0.3646, 0.2269], ["Mn", "1a", 0.3892, 0.6343, 0.7717], ["Mn", "1a", 0.5003, 0.9998, 0.5004], ["Mn", "1a", 0.9979, 0.9999, 0.5], ["Mn", "1a", 0.9999, 0.4978, 0.0002], ["O", "1a", 0.2107, 0.2497, 0.9859], ["O", "1a", 0.2479, 0.7757, 0.498], ["O", "1a", 0.2572, 0.2208, 0.5068], ["O", "1a", 0.272, 0.7797, 0.0725], ["O", "1a", 0.7256, 0.2216, 0.931], ["O", "1a", 0.7383, 0.7722, 0.4862], ["O", "1a", 0.7474, 0.2243, 0.4954], ["O", "1a", 0.793, 0.7511, 0.0168]], "relaxed_in": "r²SCAN+U (U = 3 eV on Cu and 1.7 eV on Mn)", "starting_structure": "a calculated one from the Materials Project"}, "values": {"filled_shells": {"Cu 3d": {"electrons_per_atom": 9.2, "centre_eV": -3.76, "lower_mark_eV": -6.1, "upper_mark_eV": -1.7}, "Mn 3d": {"electrons_per_atom": 4.9, "centre_eV": -3.82, "lower_mark_eV": -6.3, "upper_mark_eV": -1.1}, "O 2p": {"electrons_per_atom": 5.1, "centre_eV": -3.9, "lower_mark_eV": -6.2, "upper_mark_eV": -1.4}}, "shares_within_0.3_eV_of_the_valence_band_top_percent": {"O 2p": 50, "Mn 3d": 43, "Cu 3d": 3, "the rest": 4}, "shares_within_0.3_eV_of_the_conduction_band_bottom_percent": {"Mn 3d": 53, "O 2p": 32, "Cu 3d": 2, "the rest": 13}, "shares_of_the_highest_filled_state_percent": {"O 2p": 53, "Mn 3d": 42, "Cu 3d": 2, "the rest": 4}, "shares_of_the_lowest_empty_state_percent": {"Mn 3d": 57, "O 2p": 29, "the rest": 14}, "other_spins_edge_below_the_valence_band_top_eV": 0.06, "other_spins_edge_above_the_conduction_band_bottom_eV": 0.78, "top_and_bottom_have_opposite_spins": true}, "ground_state": {"method": "r²SCAN+U", "program": "our DFT code", "energy_above_hull_meV_per_atom": 36, "magnetic_order": "ferrimagnetic"}, "notes_on_the_results": {"notes": ["The remaining notes are on the crystal's structure and ground state.", "The crystal's relaxation began in space group Cm with 14 atoms in the primitive cell, and didn't keep that symmetry.", "Learned potentials relaxed some other structures of this formula and put them higher, and DFT didn't calculate them, so one may still be lower.", "Against the structure on which the magnetic orders were first compared, the lowest one's relaxation strains the crystal by up to 1.3% and shifts atoms by up to 0.15 Å.", "The electrons with a U may settle in several states, and this is the lowest that a search found in this cell."]}, "run_times": {"this_property": ["Our DFT code, r²SCAN+U single point with density of states (14 atoms, 252 k-points, 12×12×12 k-mesh for the density of states, spin-polarised): 4.0 min on 16 vCPUs (AMD EPYC)."]}}